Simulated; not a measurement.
{"formula": "ScTaRh2Bi2", "space_group": "Pmn2_1", "property": "spin–orbit splittings at the band edges", "method": {"name": "r²SCAN with spin–orbit coupling", "program": "dft", "known_error": "In our tests on 11 semiconductors with no atom heavier than tellurium, r²SCAN's split-off energies were typically 5% under the measured ones (in Carrier and Wei, arXiv:cond-mat/0403409), while its gaps are usually too narrow, and its spin splittings have had only one test against measurement (Sakano et al., arXiv:1205.3005)."}, "notes": ["The bands, and so the gap, were made self-consistent with spin–orbit coupling, with no atom moved.", "Coordinates of k are in the reciprocal axes of the conventional cell.", "The remaining notes are on the crystal's structure and ground state.", "With spin–orbit coupling a gap in r²SCAN is usually too narrow, so it needn't be nearer the real one than the gap without."], "caution": "The crystal's structure or ground state is in some doubt; see the notes after the results.", "structure": {"cell": {"a": 4.478, "b": 8.965, "c": 6.335}, "sites": [["Sc", "2a", 0, 0.1235, 0], ["Ta", "2a", 0, 0.6227, 0.0236], ["Rh", "2a", 0, 0.3892, 0.2827], ["Rh", "2a", 0, 0.8582, 0.2442], ["Bi", "2a", 0, 0.1204, 0.4971], ["Bi", "2a", 0, 0.6322, 0.5308]], "relaxed_in": "r²SCAN", "starting_structure": "a calculated one from the Open Quantum Materials Database"}, "values": {"r²SCAN_gap_without_the_coupling_eV": 0.84, "r²SCAN_gap_with_the_coupling_eV": 0.72, "valence_top_at": "near k = (0, 0.08, 0)", "conduction_bottom_at": "near k = (0.44, 0, 0)", "valence_spin_splitting_meV": 14, "valence_spin_splitting_coefficient_α_eV_Å": 0.42, "conduction_spin_splitting_meV": 110, "conduction_spin_splitting_coefficient_α_eV_Å": 0.67}, "ground_state": {"method": "r²SCAN", "program": "dft", "energy_above_hull_meV_per_atom": 3, "magnetic_order": "none"}, "notes_on_the_results": {"notes": ["Without the coupling, the valence edge at Γ has three levels within 246 meV. With it, the second pair of levels there lies 201 meV lower than the first, and the third 340 meV lower. The closest fit to one threefold level has a split-off energy of 177 meV. That doesn't count as a value, since without the coupling another level lies 609 meV lower, and the coupling here may be strong enough to mingle the two.", "Without the coupling, the conduction edge isn't a threefold level that lies clear of the other bands, so it gets no split-off energy.", "Spins at the valence edge: the band's two branches lie 14 meV apart. The edge lies 0.058 Å⁻¹ from Γ, where time reversal makes them meet, and 2.2 meV higher than the band there. Near Γ they part by 2αk, with a linear coefficient α of 0.42 eV Å along [1 0 0], 0.13 along [0 1 0], and next to nothing at right angles to both. The edge's offset is partly in a direction with less splitting, and parts the levels only as 0.018 Å⁻¹ would at the largest α. The spins keep mostly to one axis, along [0 1 0]. Their component along it makes up 94% of their squared length, with each direction of k weighted by its splitting squared. Rashba's pattern makes up 26% of the spins' squared length, with the same weights.", "Spins at the conduction edge: the band's two branches lie 114 meV apart. The edge lies 0.088 Å⁻¹ from the zone-boundary point k = (0.5, 0, 0), where time reversal makes them meet, and 29 meV lower than the band there. Near that point they part by 2αk, with a linear coefficient α of 0.67 eV Å along [1 0 0] and next to nothing across it. The spins keep mostly to one axis, along [0 1 0]. Their component along it makes up 100% of their squared length, with each direction of k weighted by its splitting squared. Rashba's pattern makes up 50% of the spins' squared length, with the same weights.", "The remaining notes are on the crystal's structure and ground state.", "Spin–orbit coupling narrows the gap in r²SCAN little, if at all. In our tests on such compounds of Pb, Bi or Po, that gap was typically 20 to 30% narrower than HSE06's, which may itself be too wide."]}, "run_times": {"this_property": ["r²SCAN+SOC single point with band energies (12 atoms, 60 k-points, with a search for the band edges over many further k-points): 68 s on 16 vCPUs (AMD EPYC)."]}}